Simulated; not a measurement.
{"formula": "CsGaSiO4", "space_group": "P6_3", "property": "relaxed structure and formation energy", "method": {"name": "r²SCAN", "program": "dft", "known_error": "On oxides and halides in our tests, it missed measured formation enthalpies by 0.07 eV per atom and volumes by 1% on average. Its competing phases and elements may have used any of our builds. Put on one zero, their energies agreed within 0.13 meV per atom in nine of ten, but about one magnetic run in fifty ended in another state."}, "notes": ["A learned potential took the relaxation's first steps, and DFT finished it. No distortion of lower symmetry was looked for, except any that an order of spins or orbitals brings, so the crystal may be unstable against one.", "The hull is built from a list of measured and predicted phases of these elements, in the same method. Most of those were relaxed by a learned potential and then loosely by DFT, which in a few left the potential's cell as it was.", "A label such as O1 counts that element's sites, in the structure's order.", "The formation energy is relative to bcc Cs, α-Ga, diamond Si and O₂ molecules.", "The gap in r²SCAN is typically 20 to 30% too narrow, by our tests."], "values": {"formation_energy_eV_per_atom": -2.54, "energy_above_hull_meV_per_atom": 27, "cohesive_energy_eV_per_atom": 5.33, "band_gap_eV": 4.87, "gap_is_direct": false, "least_direct_gap_eV": 4.9, "density_g_per_cm3": 4.23, "volume_Å3_per_atom": 16.53, "magnetic_order": "none", "dimensions_of_bonding": 3, "is_polar": true, "nearest_neighbours_Å": {"Si–O": 1.62, "Ga–O": 1.82, "Cs–O": 3.15}, "neighbours": {"Cs": "9 O (3 at 3.15, 3 at 3.18 and 3 at 3.19 Å) [6 more O at 3.91 Å]", "Ga": "4 O (3 at 1.82 and 1 at 1.83 Å) [GaO₄ tetrahedron]", "Si": "4 O (1 at 1.62 and 3 at 1.63 Å) [SiO₄ tetrahedron]", "O1": "1 Si at 1.62 Å, 1 Ga at 1.83 Å (Si–O–Ga 180°) and 3 Cs at 3.15 Å", "O2": "1 Si at 1.63 Å, 1 Ga at 1.82 Å (Si–O–Ga 148°) and 2 Cs at 3.18 and 3.19 Å"}, "shortest_distances_of_other_pairs_Å": {"Ga–Si": 3.32, "Cs–Ga": 3.58, "Cs–Si": 3.59}, "lowest_mixture_of_other_formulas": [{"formula": "Cs2Ga2Si3O10", "space_group": "Fdd2", "share_of_atoms": 0.809, "formation_energy_eV_per_atom": -2.664, "structure_is_by_analogy": true}, {"formula": "CsGaO2", "space_group": "Cmce", "share_of_atoms": 0.191, "formation_energy_eV_per_atom": -1.995, "structure_is_by_analogy": true}], "energy_above_that_mixture_meV_per_atom": -4}, "structure": {"cell": {"a": 5.446, "c": 9.009}, "sites": [["Cs", "2a", 0, 0, 0], ["Ga", "2b", "1/3", "2/3", 0.1908], ["Si", "2b", "1/3", "2/3", 0.8078], ["O", "2b", "1/3", "2/3", 0.9878], ["O", "6c", 0.0224, 0.5977, 0.7497]], "relaxed_in": "r²SCAN", "before_relaxation": {"source": "a calculated one, made by putting other elements into a structure from the Materials Project or the Crystallography Open Database and relaxing it with the learned potential PET-OMat", "space_group": "P6_3", "cell": {"a": 5.496, "c": 9.127}, "sites": [["Cs", "2a", 0, 0, 0], ["Ga", "2b", "1/3", "2/3", 0.191], ["Si", "2b", "1/3", "2/3", 0.8082], ["O", "2b", "1/3", "2/3", 0.9877], ["O", "6c", 0.0231, 0.6006, 0.7499]]}}, "notes_on_the_results": {"notes": ["Through its 4 O, Ga shares corners with 4 Si. Through its 4 O, Si shares corners with 4 Ga. That count leaves out Cs.", "The crystal lies 27 meV per atom above another structure of this formula, one built by analogy with a form of CsAlSiO₄, in space group Pna2_1. That structure has a formation energy of −2.567 eV per atom and 16.8 Å³ per atom, and is listed with 28 atoms in its primitive cell. On its own mesh of k-points, that structure's gap is 4.8 eV in r²SCAN.", "No moments survive from a start with parallel spins.", "The band gap is indirect, from a point near k = (0, 0, 0.2) to Γ. At their nearest, the two edges' k-points lie 0.14 Å⁻¹ apart. The least direct gap lies at a point near k = (0, 0, 0.04). Here k is in the reciprocal axes of the conventional cell."]}, "run_times": {"relaxation_and_ground_state": ["r²SCAN single point, 2 runs (14 atoms): 8 s (75 k-points, spin-polarised) and 18 s (196 k-points) on 4 vCPUs.", "r²SCAN relaxation (14 atoms, 75 k-points, 4 steps): 15 s on 4 vCPUs (Intel Xeon Platinum 8488C).", "r²SCAN single point with band energies, 3 runs (14 atoms, 75 k-points): from 13 s (bands at 9 k-points) to 26 s (bands at 61 k-points) on 4 vCPUs (Intel Xeon), summing to 60 s.", "Together these used 6.7 vCPU-minutes."]}}